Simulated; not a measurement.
{"formula": "TaNb2B4", "space_group": "Immm", "property": "surface energy and work function", "of": {"face": "(0 1 1)", "terminations": ["B, with B at 0.22 Å and B at 0.63 Å beneath it as cut", "Nb, with Ta at 0.59 Å beneath it as cut"]}, "method": {"name": "r²SCAN on a slab", "program": "dft", "known_error": "In our r²SCAN tests, work functions were 0.2 eV too low on average and up to 0.7 (37 faces of 16 crystals), and five elements' mean surface energies within 21% of measurement; compounds' are untested."}, "notes": ["The surface stress is rough: in our test on one face of a metal, it went from 0.8 to 1.9 N/m with the mesh and the thickness.", "The cut breaks 30.8 Nb–B (2.37 to 2.58 Å), 26.4 Ta–B (2.45 to 2.48 Å), 17.6 Nb–Nb (2.92 to 3.29 Å) and 4.4 Ta–Ta (3.29 Å) bonds per nm², for the two new faces together.", "The slab's two sides differ, so its energy and stress are their means, and any pair of numbers is in the order of the terminations.", "The slab is bare and stoichiometric. A learned potential (PET-OMat) chose its cut and starting positions, from which r²SCAN relaxed it, with its middle held. A reconstruction may have been missed, and no other thickness was tried.", "The values leave out spin–orbit coupling."], "values": {"mean_surface_energy_J_per_m2": 3.67, "work_function_eV": [5.44, 4.09], "mean_tensile_surface_stress_averaged_over_directions_N_per_m": 2.7, "outer_atoms_move_out_from_slab_middle_A": [{"B": -0.23}, {"Nb": -0.07}]}, "structure": {"cell": {"a": 3.141, "b": 3.292, "c": 14.081}, "sites": [["Ta", "2a", 0, 0, 0], ["Nb", "4j", 0.5, 0, 0.1849], ["B", "4i", 0, 0, 0.436], ["B", "4j", 0.5, 0, 0.3683]], "relaxed_in": "r²SCAN", "starting_structure": "a calculated one from the Open Quantum Materials Database", "slab": {"atoms": 28, "thickness_A": 12.8, "surface_cell": {"a": 3.14, "b": 7.4, "gamma": 77.7}}}, "ground_state": {"method": "r²SCAN", "program": "dft", "energy_above_hull_meV_per_atom": 15, "magnetic_order": "none"}, "notes_on_the_results": {"notes": ["Another cut of this face gives 3.84 J/m², as the mean of its two sides.", "Another cut of this face gives 3.85 J/m²."]}, "run_times": {"this_property": ["The learned potential PET-OMat, first guess at the structure, which DFT may not use (7 atoms): 7 s on 4 vCPUs (Intel Xeon).", "The learned potential PET-OMat, screening and relaxations of candidate slabs, 3 runs (at most 112 atoms): from 36 s (1 face) to 2.5 min (14 faces) on 16 vCPUs (AMD EPYC), summing to 4.0 min.", "r²SCAN relaxation in a fixed cell (14 atoms, 132 k-points, cell with vacuum, 5 steps): 18 s on 4 vCPUs (AMD EPYC 9R45).", "r²SCAN single point, 2 runs: 75 s (14 atoms, 306 k-points, cell with vacuum) and 2.5 min (7 atoms, 3,060 k-points) on 4 vCPUs (AMD EPYC 7R43).", "r²SCAN relaxation in a fixed cell, 4 runs (cell with vacuum): from 13 s (28 atoms, 55 k-points, 5 steps) to 76 s (56 atoms, 36 k-points, 8 steps) on 16 vCPUs, summing to 3.8 min.", "r²SCAN single point, 7 runs: from 24 s (7 atoms, 3,024 k-points) to 79 s (56 atoms, 72 k-points, cell with vacuum) on 16 vCPUs (Intel Xeon), summing to 6.3 min.", "Together these used 4.0 vCPU-hours.", "These runs were for 5 cuts of its faces together."]}}